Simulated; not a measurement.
{"formula": "MgTiO3", "space_group": "R-3", "property": "the electronic and static permittivities, Born charges and optical vibrations at Γ", "method": {"name": "the dielectric response, starting from the crystal as relaxed in r²SCAN", "program": "our DFT code", "run_in": "r²SCAN", "as_run": ["Our DFT code calculated the response to a field and the vibrations at Γ by perturbation theory in r²SCAN, for the relaxed crystal."], "by_quantity": ["birefringence: r²SCAN, of the electrons alone, at long wavelengths; in size", "refractive index: r²SCAN, of the electrons alone, at long wavelengths"], "in_general": "Perturbation theory gives the electronic permittivity and, except in most magnets, the Born charges. Where it can't take the ground state's functional, another stands in. Harmonic vibrations give the ions' part. Against measurements, r²SCAN's electronic permittivity was typically 5% off (HSE06's 2%), at worst 31% high or 66% low, and the top frequency 3%. Across 120 crystals, r²SCAN's static permittivity was typically 4% off below 20, and 21% above. Our DFT code gives the electrons' response and force constants. A repeat uses VASP. Our own scripts take slopes where runs give only forces or Berry phases, impose symmetry and sum rules, find the modes, and apply Gonze and Lee's formulas."}, "notes": ["Our DFT code calculated the response to a field and the vibrations at Γ by perturbation theory in r²SCAN, for the relaxed crystal."], "structure": {"cell": {"a": 5.054, "c": 13.879}, "sites": [["Mg", "6c", 0, 0, 0.1454], ["Ti", "6c", 0, 0, 0.356], ["O", "18f", 0.0177, 0.3717, 0.92]], "relaxed_in": "r²SCAN", "starting_structure": "a measured one from the Crystallography Open Database"}, "values": {"electronic_permittivity": 4.38, "static_permittivity": 18.0, "refractive_index": 2.093, "birefringence": 0.271, "lowest_optical_vibration_at_Γ_in_cm⁻¹": 227, "highest_vibration_at_Γ_without_the_longitudinal_shift_in_cm⁻¹": 717, "highest_vibration_at_Γ_with_the_longitudinal_shift_in_cm⁻¹": 815}, "notes_on_the_results": {"notes": ["Electronic permittivity ε∞, with the ions held: 4.75 in the plane of a and b and 3.64 along c, with a mean of 4.38. Well below the gap and above the vibrations, the mean gives a refractive index of 2.093, and the birefringence is 0.271, with the lower index for a field along c.", "Born charges in e, as means over directions: Mg +2.40 (principal values +2.26, +2.26 and +2.68), Ti +4.65 (principal values +2.94, +5.51 and +5.51), O −2.35 (principal values −3.59, −2.15 and −1.32).", "Static permittivity, with the ions free and the cell held: 21.1 in the plane of a and b and 11.7 along c, with a mean of 18.0. Of the 13.6 that the ions add to the mean, 4.34 comes from the vibration at 326 cm⁻¹ (kinetic energy 55% Mg and 38% O), 3.60 from that at 269 cm⁻¹ (43% O, 36% Ti and 22% Mg) and 1.96 from that at 310 cm⁻¹ (57% O and 42% Mg). The polar vibrations' mean frequency, weighted by what each adds and taken over inverse squares, is 328 cm⁻¹.", "Optical vibrations at Γ, without the longitudinal shift, run from 227 to 717 cm⁻¹, and number 27. The lowest one's kinetic energy is 76% Ti and 21% Mg, and the highest one's 98% O. With the field that a long polar wave brings, the highest frequency in any direction is 815 cm⁻¹, and that vibration's kinetic energy is 66% O and 27% Ti."]}, "run_times": {"this_calculation": ["Our DFT code, r²SCAN DFPT Γ-point phonons, permittivity and Born charges with their ground state (10 atoms, 98 k-points): 79 s on 16 vCPUs (Intel Xeon)."]}}